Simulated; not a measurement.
{"formula": "BaPdCu", "space_group": "P-6m2", "property": "Bader charges", "method": {"name": "r²SCAN, with Bader's analysis of the density", "program": "our DFT code", "known_error": "In our tests on over 100 crystals, our DFT code's and VASP's mean charges of an element differed by 0.01 e in the median, and by about 0.3 e at most, in perchlorates, where our DFT code's match a calculation with all the electrons."}, "notes": ["A Bader charge is not an oxidation state: in a salt it's usually smaller, and in an alloy it also counts how the atoms share the space.", "Our own script averages the atoms' charges, and gives any maximum of the density on a bond between two like atoms of a non-metal or metalloid to those atoms.", "Electrons between the atoms, as in an electride, count as an atom's unless the density has a maximum there."], "structure": {"cell": {"a": 4.398, "c": 4.489}, "sites": [["Ba", "1a", 0, 0, 0], ["Pd", "1d", "1/3", "2/3", 0.5], ["Cu", "1f", "2/3", "1/3", 0.5]], "relaxed_in": "r²SCAN", "starting_structure": "a calculated one from the Alexandria database"}, "values": {"mean_charges_e": {"Ba": 1.26, "Pd": -0.92, "Cu": -0.34}, "mean_basin_volumes_Å3": {"Ba": 27.0, "Pd": 27.5, "Cu": 20.7}}, "ground_state": {"method": "r²SCAN", "program": "our DFT code", "energy_above_hull_meV_per_atom": 65, "magnetic_order": "none"}, "run_times": {"this_property": ["Our DFT code, r²SCAN single point with Bader charges (3 atoms, 15×15×15 k-mesh): 22 s on 4 vCPUs (AMD EPYC)."]}}